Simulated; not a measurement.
{"formula": "BaIn2(P2O7)2", "space_group": "C2/c", "property": "vacancy", "of": {"defect": "In vacancy", "charge": 0}, "method": {"name": "r²SCAN supercell, relaxed in a fixed cell", "program": "dft", "known_error": "In 25 pure metals the vacancy's energy was 0.3 eV from the measured one on average and up to 1.1 eV off, and five vacancies other than O's in compounds with a gap were 0.2 to 1.1 eV too low; no alloy or metallic compound was checked, and of magnetic compounds only two oxides, whose O vacancies were 0.3 and 0.9 eV too high."}, "notes": ["Only the neutral defect was calculated, though in a crystal with a gap a charged one may cost less.", "An element's sites are numbered in the order in which the structure lists them.", "The remaining notes are on the crystal's structure and ground state.", "The gap in r²SCAN is typically 20 to 30% too narrow, by our tests."], "structure": {"cell": {"a": 10.946, "b": 10.685, "c": 9.914, "beta": 103.54}, "sites": [["Ba", "4c", 0.25, 0.25, 0], ["In", "4a", 0, 0, 0], ["In", "4e", 0, 0.4462, 0.25], ["P", "8f", 0.0559, 0.309, 0.5605], ["P", "8f", 0.2245, 0.0449, 0.3002], ["O", "8f", 0.0158, 0.1785, 0.5941], ["O", "8f", 0.0373, 0.402, 0.9017], ["O", "8f", 0.0683, 0.3198, 0.4129], ["O", "8f", 0.1347, 0.0863, 0.1666], ["O", "8f", 0.1637, 0.0143, 0.418], ["O", "8f", 0.187, 0.4386, 0.2143], ["O", "8f", 0.1905, 0.3301, 0.6639]], "relaxed_in": "r²SCAN", "starting_structure": "a calculated one from the Materials Project"}, "values": {"formation_energy_with_its_atom_put_in_its_element_eV": null, "element_as": null, "change_of_net_moment_muB": null}, "ground_state": {"method": "r²SCAN", "program": "dft", "energy_above_hull_meV_per_atom": 0, "magnetic_order": "none"}, "notes_on_the_results": {"notes": ["Its energy isn't settled. Of the 39 atoms over 5.1 Å away, it moves 4 by more than the 0.5 Å that is allowed. The largest such move is O's 1.92 Å, so the supercell may be too small for it, or the crystal unstable. In a supercell of 84 atoms that repeats every 10.7 Å, the calculation gave 9.94 eV for the vacancy on In2, against tetragonal In (space group I4/mmm). The cell's net moment changed by 1.00 μB. A lone vacancy's energy in this crystal may be very different, so nothing here counts as a value. A learned potential (PET-OMat) gave DFT its first guess. 14 further starting structures for DFT had a new bond between two of the vacancy's anions, or one anion moved into the empty site. One of the second kind gave the lowest form."]}, "run_times": {"this_property": ["The learned potential PET-OMat, relaxations of a supercell with a vacancy (83 atoms, 2 defect positions): 4.0 min on 16 vCPUs (AMD EPYC).", "r²SCAN relaxation in a fixed cell, 39 runs (6 k-points): from 24 s (83 atoms, 7 steps) to 5.6 min (83 atoms, spin-polarised, 17 steps) on 16 vCPUs, summing to 74 min.", "r²SCAN single point, 67 runs: from 19 s (42 atoms, 36 k-points) to 2.3 min (83 atoms, 6 k-points, spin-polarised) on 16 vCPUs, summing to 59 min.", "r²SCAN single point (42 atoms, 12 k-points): 22 s on 4 vCPUs (Intel Xeon).", "Together these used 37 vCPU-hours.", "Its runs, timed or not, include those on the perfect crystal, but not any shared ones behind its element's energy."]}}